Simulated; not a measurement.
{"formula": "K5Y2Si4O13F", "space_group": "P2_1/m", "property": "point defect", "of": {"defect": "Zr on Y's site", "site": ["Y", "2e", 0.8303, 0.25, 0.6099]}, "method": {"name": "r²SCAN supercell at one k-point, searched from several starting structures in PBEsol, corrected for its size, and set against HSE06's band edges", "program": "VASP 6.6.1, with our DFT code for the band edges and the permittivity, and pydefect 0.10.1 for the correction"}, "notes": ["Where Zr has a partly filled d or f shell, its levels are less sure, since r²SCAN misplaces such a shell.", "The remaining notes are on the crystal's structure and ground state.", "The gap in r²SCAN is typically 20 to 30% too narrow, by our tests."], "caution": "Some of these results are doubtful; see the notes after them.", "structure": {"cell": {"a": 7.145, "b": 5.779, "c": 17.972, "beta": 92.45}, "sites": [["K", "2e", 0.0246, 0.25, 0.2502], ["K", "2e", 0.2932, 0.25, 0.6838], ["K", "2e", 0.2984, 0.25, 0.4949], ["K", "2e", 0.6284, 0.25, 0.8049], ["K", "2e", 0.7687, 0.25, 0.0107], ["Y", "2e", 0.0944, 0.25, 0.8691], ["Y", "2e", 0.8303, 0.25, 0.6099], ["Si", "2e", 0.2129, 0.25, 0.0766], ["Si", "2e", 0.4615, 0.25, 0.3261], ["Si", "2e", 0.5836, 0.25, 0.168], ["Si", "2e", 0.8362, 0.25, 0.4166], ["O", "2e", 0.1806, 0.25, 0.9865], ["O", "2e", 0.431, 0.25, 0.2343], ["O", "2e", 0.446, 0.25, 0.0917], ["O", "2e", 0.6891, 0.25, 0.3413], ["O", "2e", 0.7195, 0.25, 0.4921], ["O", "4f", 0.0441, 0.5161, 0.5929], ["O", "4f", 0.1268, 0.0179, 0.1126], ["O", "4f", 0.2931, 0.5173, 0.8283], ["O", "4f", 0.3739, 0.0146, 0.3558], ["F", "2e", 0.9592, 0.25, 0.742]], "relaxed_in": "r²SCAN", "starting_structure": "a calculated one from the Materials Project"}, "values": {"host_band_gap_eV": 6.17, "stable_charges": [1, 0], "further_charges_may_be_stable": true, "transition_levels": [{"charges": "+1/0", "above_valence_band_eV": null, "below_conduction_band_eV": null}], "formation_energy_with_fermi_level_at_valence_band_top_eV": {"+1": -3.48, "0": null}, "formation_energy_with_fermi_level_in_mid_gap_eV": -0.39, "growth_for_these_energies": {"favours_the_defect": "most", "chemical_potentials_from_elements_at_0_K_eV": {"Zr": -2.3, "Y": -3.13}, "in_equilibrium_with": ["elemental Si", "solid K₂YF₅ from the Materials Project", "solid K₃YSi₂O₇ (structure by analogy)", "solid KF from the Materials Project", "solid K₂ZrSi₂O₇ from the Materials Project"]}, "unpaired_electrons": {"+1": 0, "0": 1}}, "ground_state": {"method": "r²SCAN", "program": "our DFT code", "energy_above_hull_meV_per_atom": 0, "magnetic_order": "none"}, "notes_on_the_results": {"notes": ["Charges from +1 to −1 were calculated, in a supercell of 100 atoms whose images lie 9.2 Å apart. There, at one mean-value k-point, away from Γ, VASP relaxed 13 defect structures with PBEsol, and then, with r²SCAN, the best at each charge that the defect held. A relaxation stops, often at its first step in the second functional, once it is predicted to gain under 4 meV more in the first or 8 meV in the second, and that gain is counted. One that runs out of steps may have up to 50 meV left. The size correction (after Kumagai and Oba) uses a static permittivity of 8.1 to 11.4 by axis. Of two sites it is on the one that is lowest at a charge of +1, by 0.12 eV in PBEsol. Its other charges were started only there, and on another site its levels may differ.", "Aligned by the mean electrostatic potential, HSE06's valence-band top lies 0.78 eV below r²SCAN's, and its conduction-band bottom 0.21 eV above r²SCAN's, whose gap is 5.18 eV with the supercell's settings. Unless it is said below, a deep level stays put while those edges move, so its depth changes by that edge's shift.", "It isn't known whether the defect can turn negative.", "At a charge of +1, it has 5 O at 2.05 to 2.13 Å and 1 F at 2.23 Å, where Y had 5 O at 2.20 to 2.23 Å and 1 F at 2.51 Å. At a charge of 0 the defect has the localised electron. 85% of its orbital is on one Zr. The Zr's 5 bonds to O, of 2.05 to 2.13 Å, lengthen by between 0.02 and 0.15 Å, and its bond to F, of 2.23 Å, lengthens by 0.22 Å.", "The following capture's numbers are only for information, and aren't settled, since the energy of one of its two charges isn't. At a charge of 0 the defect can capture a hole from the valence-band top, which frees 4.26 eV. The atoms then move, by 3.0 amu^½ Å in mass-weighted distance, and give 1.28 eV to phonons, so the emission peaks at 2.97 eV. Of that relaxation, 0.35 eV is the correction for the cell's size, mostly for the ions' polarisation beyond it. The motion and its forces are only those within the cell. By the forces that set off that motion, the phonons' mean energy is 82 meV, and so the Huang–Rhys factor is 16. That makes the band 0.76 eV wide at half its height in the cold, and 0.80 eV at 300 K. The two states' parabolas cross 1.7 eV up, which is the classical barrier to capture without light. Any error in HSE06's gap passes into these energies.", "At a charge of 0 the electron settles deeply on Zr, whose empty d levels r²SCAN may put far too low, so that charge's energy and levels aren't settled.", "These numbers aren't settled, and are only for information. With the Fermi level at the valence-band top, the formation energy came out at 0.78 eV at a charge of 0. A localised carrier's energy is from an orbital of the distorted cell without it, and moves with its band edge from r²SCAN to HSE06. Counted from the valence-band top, the runs put the level (+1/0) at 4.26 eV.", "With the Fermi level at the valence-band top, the formation energy is 8.04 eV at a charge of −1. By these runs that charge is never stable, and in a larger cell the defect may not keep it.", "F₂ and O₂ are taken as no richer than at 1000 K and 1 bar, and all else is at 0 K. With the Fermi level less than 3.48 eV above the valence-band top its energy is below zero, so it would form until it had pushed the Fermi level back.", "Only the nearest neighbours are listed, so longer bonds may be left out. HSE06 often makes so wide a gap too narrow, by a few tenths of an eV or, in the widest, by over 2 eV, so levels may lie further from one edge or both than is given, and one just inside the true gap may be missed. The edges' error also passes into the formation energies of charged states, and of those with a shallow or localised carrier."], "on_the_method": {"known_error": "Twenty donors' levels were 0.15 eV from measured ones on average, but the seven deeper than 0.1 eV were 0.4 off and the worst 1.4; formation energies were 0.5 eV off for Schottky and Frenkel pairs, nearly all in halides, and a like calculation of neutral oxygen vacancies was 0.8 eV off."}}, "run_times": {"this_property": ["Our DFT code, r²SCAN single point (50 atoms, 12 k-points): 25 s on 4 vCPUs (AMD EPYC).", "Our DFT code, HSE06 single point (50 atoms, 8 k-points): 61 s on 32 vCPUs (AMD EPYC).", "Our DFT code, r²SCAN single point with band energies (50 atoms, 24 k-points, bands at 4 k-points): 12 s on 16 vCPUs (AMD EPYC).", "Our DFT code, r²SCAN DFPT Γ-point phonons, permittivity and Born charges with their ground state (50 atoms, 12 k-points, further k-points of its own for the field's response): 2.6 min on 16 vCPUs (AMD EPYC).", "pydefect, finite-size charge corrections, 18 runs: 2 to 3 s each on 4 vCPUs, summing to 39 s.", "Its runs, timed or not, include those on the perfect crystal, and any on an element, but not those behind its hull of competing phases."]}}